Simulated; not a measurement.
{"step": "Zr(cyclo[CCHCHCHCH])Cl3* → ZrCl3* + cyclo[CCHCHCHCH]*", "face": "ZrSi₂(021)", "about": "Part of a network of reactions for the thermal atomic layer deposition of ZrSi2 on itself. The slab was cut from the crystal at rev-vdW-DF2's lattice (a = 3.698, b = 14.789, c = 3.674 Å), and is 8.9 Å thick, with its lowest 56% of atoms held and Si outermost. In rev-vdW-DF2 it had the lowest surface energy, by only 2.8%, of 36 endings of 9 low-index faces that aren't polar, each in its smallest cell, at chemical potentials midway between those of the film's equilibria with its two neighbouring solids. In rev-vdW-DF2's tests of this slab with Cl, CO and an adatom, a finer k-mesh than the energies' moved an energy of adsorption by up to 0.02 eV (1.3%), a wider cell (where the site was the same) by 0.03 eV (2.3%), and more held layers by 0.10 eV (7.1%), where the percentages are of those energies' mean size. By rev-vdW-DF2's static energies this ending would take up more Si even at the film's Si-poor limit, so a lone fragment here binds to a face that would probably be partly covered.", "method": "Plane-wave PAW DFT in our DFT code. rev-vdW-DF2 made the structures and vibrations, from starts that learned potentials proposed, and r²SCAN+rVV10, optB88-vdW and RPBE are single points on those structures. optB88-vdW is close kin to rev-vdW-DF2, so their agreement shows little, and RPBE has no dispersion, so it binds large fragments too weakly. A star marks what is adsorbed. Each fragment is alone in its cell on a clean face, where a film that grows is crowded and rough. Energies are electronic, with no zero-point energy unless they say so. The slab is Zr18Si36, with its lowest 30 atoms held, in a cell of 0.92 nm² by 27.5 Å, with a dipole correction. Its k-mesh is 2×2 shifted for structures and 3×3 for energies, which are extrapolated from a Gaussian smearing of 0.2 eV. Each energy had a search for lower electronic states. rev-vdW-DF2's also tested for a magnet, and the other methods have spin only where it found one. Wavenumbers are with the slab held still, so by the reduced mass the stretch of a bond to one of its atoms is too low, by up to about half where that atom is much the lighter. Reactants and products are each at their lowest found, and apart, from runs that aren't among those timed here. Atoms count as bonded within 1.22 times the sum of their covalent radii plus 0.1 Å, and hollows of different stacking aren't told apart.", "search": "The learned potential PET-MAD began 32 scans, and refined the lowest, which it also tried at 24 other places. Another learned potential climbed from 32 copies of the lowest tops. DFT tried 2 of the lowest paths, and a lower one may exist. Moves between sites and conformers are taken to be faster than the step. One calculator jumped between all these structures, which is the likely cause of any warning on its trajectory's energy.", "known_errors": ["Against 15 barriers of small molecules on Ru, Rh, Ir and NiAl, derived from measurements (three are those of functionals that match molecular beams, one of them RPBE), the mean absolute error was 0.41 eV (46% of the mean size) in rev-vdW-DF2, 0.50 (55%) in r²SCAN+rVV10, 0.35 (39%) in optB88-vdW and 0.16 (18%) in RPBE. On average rev-vdW-DF2 put the 7 from the gas 0.56 eV (77%) too low, the 5 splittings on the surface 0.29 eV (31%) too low and the 3 recombinations 0.28 eV (22%) too high. In rev-vdW-DF2, 29 differences between them of over 0.2 eV (0.87 on average) were 58% off, and 86% had the right sign. So rev-vdW-DF2 missed our pass mark (0.2 eV and 25%, with differences under 50% off and 85% right in sign). RPBE met it. Trends between faces are barely tested. No measured case had a halogen, a precursor or a large ligand, or was on Mo or a silicide.", "In all 26 whole reactions that were checked against tabulated enthalpies (of metal halides, carbonyls and RuO₄), all four methods put the way from the gaseous precursor to the film too far uphill, by a mean 1.6 to 1.9 eV a molecule (47% to 57% of the mean size). Their spread doesn't show this error, and how it's shared among the steps is unknown.", "A random 162 steps were searched again on PET-MAD alone, about three times as hard and from another seed. In rev-vdW-DF2 its top was over 0.1 eV lower (about 14% of a typical barrier) in 24, and that much higher in 11. Only 10 of the lower ones were converged saddles that lead to the products, and those were at most 0.5 eV lower.", "As a test of the program alone, VASP made r²SCAN+rVV10 single points on the same structures for 1099 steps of smaller fragments without spin. Its barriers differed from our DFT code's by a mean 0.004 eV (0.6% of their mean size), and by at most 0.03."], "outcome": "The top is a saddle that was converged on DFT's forces, with a negative curvature along its mode. DFT relaxations from its two sides gave the structures before and after it. Those could stop at 0.05 eV/Å, so either may be a shelf and no true minimum. It's the highest point of a path of several stages, not all of which DFT followed.", "top_above_the_reactants_eV": {"rev-vdW-DF2": 0.84, "r²SCAN+rVV10": 1.04, "optB88-vdW": 0.86, "RPBE": 1.0, "range": "0.20 eV, 21% of their mean size (0.20 eV without RPBE)"}, "reaction_energy_eV": {"rev-vdW-DF2": -0.33, "r²SCAN+rVV10": -0.18, "optB88-vdW": -0.18, "RPBE": 0.01, "range": "0.34 eV, 194% of their mean size (0.15 eV without RPBE)", "signs": "too near zero to tell"}, "rates": {"about": "By transition-state theory, at kT/h over the highest in free energy of the top and the two sides, with no tunnelling, diffusion or count of equivalent paths. Where two fragments meet, a constant is per site, and is to be multiplied by both coverages. The adsorbate's atoms vibrate harmonically on a rigid slab, with imaginary modes and those under 50 cm⁻¹ raised to that, which understates the entropy of what is loosely bound.", "°C": [200, 300, 400], "forward": {"rev-vdW-DF2_zero_point_change_to_the_top_eV": 0.0, "rev-vdW-DF2_prefactor_over_the_top_at_300_°C_per_s": "1.0e+12", "log10_rate_constant_per_s": {"rev-vdW-DF2": [3.1, 4.6, 5.7], "r²SCAN+rVV10": [0.9, 2.9, 4.2], "optB88-vdW": [2.9, 4.5, 5.6], "RPBE": [1.4, 3.2, 4.5], "range": [2.2, 1.7, 1.5], "range_without_RPBE": [2.2, 1.7, 1.5]}}, "backward": {"rev-vdW-DF2_zero_point_change_to_the_top_eV": -0.01, "rev-vdW-DF2_prefactor_over_the_top_at_300_°C_per_s": "8.9e+12", "log10_rate_constant_per_s": {"rev-vdW-DF2": [0.5, 2.7, 4.2], "r²SCAN+rVV10": [0.0, 2.3, 3.9], "optB88-vdW": [1.9, 3.9, 5.2], "RPBE": [2.5, 4.3, 5.6], "range": [2.5, 2.0, 1.7], "range_without_RPBE": [1.9, 1.6, 1.3]}}}, "in_rev-vdW-DF2": {"apart": {"Zr(cyclo[CCHCHCHCH])Cl3*": "C to 1 Si and 1 Zr", "ZrCl3*": "Zr to 3 Si and 3 Zr; Cl to 1 Zr (×2)", "cyclo[CCHCHCHCH]*": "C to 1 Si and 1 Zr; C to 1 Zr (×4)"}, "along_the_path": {"before": {"eV_against_the_top_on_the_structures_mesh": -0.32, "parting_Zr1–C2_Å": 2.48, "bonded": "Zr to 2 Si and 2 Zr; C to 1 Si and 1 Zr; C to 1 Zr (×4); Cl to 1 Zr (×2)"}, "top": {"eV_against_the_top_on_the_structures_mesh": 0.0, "parting_Zr1–C2_Å": 3.29, "bonded": "Zr to 2 Si and 1 Zr; C to 1 Si and 1 Zr; C to 1 Zr (×4)"}, "after": {"eV_against_the_top_on_the_structures_mesh": -0.2, "parting_Zr1–C2_Å": 4.46, "bonded": "Zr to 2 Si and 2 Zr; C to 1 Si and 1 Zr; C to 1 Zr (×4)"}}, "at_the_top": {"bonds_to_the_slab_Å": {"Zr1–Si(s)": [2.74, 3.18], "Zr1–Zr(s)": [3.43], "C2–Si(s)": [1.87], "C2–Zr(s)": [2.39], "C3–Zr(s)": [2.5], "C5–Zr(s)": [2.65], "C7–Zr(s)": [2.64], "C9–Zr(s)": [2.49]}, "own_bonds_Å": {"C2–C3": 1.44, "C3–C5": 1.41, "C5–C7": 1.42, "C2–C9": 1.44, "C7–C9": 1.41, "Zr1–Cl11": 2.38, "Zr1–Cl12": 2.36, "Zr1–Cl13": 2.38}, "bader_charge_e": -0.98, "bader_charges_e": {"Zr1": 1.95, "C2": -0.88, "C3": -0.16, "C5": -0.11, "C7": -0.11, "C9": -0.16, "Cl11": -0.59, "Cl12": -0.59, "Cl13": -0.61}, "work_function_eV": {"clean": 4.95, "with_it": 5.23}, "d_band_centre_of_the_bonded_atoms_when_clean_eV": 1.3, "largest_move_of_a_slab_atom_Å": 0.67, "wavenumbers_cm-1": "26i 43 49 63 67 75 99 113 130 150 183 195 264 287 336 341 366 368 580 638 781 802 830 848 861 911 1021 1034 1053 1140 1175 1290 1342 1402 1409 3094 3107 3130 3143", "structure_Å": "Zr1 0.00 0.00 1.94; C2 -1.97 2.50 1.10; C3 -1.90 3.87 1.52; H4 -1.03 4.52 1.41; C5 -3.11 4.22 2.16; H6 -3.33 5.17 2.63; C7 -3.96 3.08 2.15; H8 -4.94 3.02 2.61; C9 -3.27 2.02 1.51; H10 -3.64 1.01 1.38; Cl11 1.49 -1.55 2.96; Cl12 0.72 1.98 3.01; Cl13 -2.05 -0.90 2.77; Zr(s) -0.61 -0.59 -1.38; Si(s) -1.07 1.86 -0.40; Si(s) 1.93 0.05 0.00; Zr(s) -3.47 3.60 -0.40"}}, "run_times": ["a search for a fragment's poses with the learned potential PET-MAD (67 atoms): 571 s on 16 vCPUs (AMD EPYC).", "a search for a step's saddles with the learned potential PET-MAD (67 atoms): 1,005 s on 16 vCPUs (Intel Xeon).", "rev-vdW-DF2 search for a saddle and its ends in our DFT code, with the learned potential PET-MAD choosing the steps (67 atoms): 445 s on 16 vCPUs (AMD EPYC).", "rev-vdW-DF2 relaxation of a slab in our DFT code (54 atoms): 18 s on 16 vCPUs (AMD EPYC).", "rev-vdW-DF2 single point on a slab in our DFT code, with a search for lower electronic states, 3 runs (54 to 67 atoms): 10 to 330 s each on 16 vCPUs (AMD EPYC, Intel Xeon).", "r²SCAN+rVV10 single point on a slab in our DFT code, with a search for lower electronic states, 2 runs (54 to 67 atoms): 67 to 227 s each on 16 vCPUs (AMD EPYC, Intel Xeon).", "optB88-vdW single point on a slab in our DFT code, with a search for lower electronic states, 2 runs (54 to 67 atoms): 31 to 75 s each on 16 vCPUs (AMD EPYC, Intel Xeon).", "RPBE single point on a slab in our DFT code, with a search for lower electronic states, 2 runs (54 to 67 atoms): 27 to 42 s each on 16 vCPUs (Intel Xeon).", "searches for saddles and their ends with a learned potential, and not DFT (67 atoms): 43 s on one shared H100.", "rev-vdW-DF2 force constants of an adsorbate by finite differences in our DFT code, 3 runs (67 atoms): 223 to 276 s each on 16 vCPUs (AMD EPYC, Intel Xeon)."]}